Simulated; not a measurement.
{"formula": "C16H16CdO10S", "space_group": "C2", "property": "Seebeck coefficient against doping and temperature", "of": {"carriers": "electrons"}, "method": {"name": "Boltzmann equation at a constant relaxation time, on HSE06's bands with spin–orbit coupling, as our own script fitted them to its levels and r²SCAN's", "program": "The DFT code and BoltzTraP2 26.3.1", "known_error": "In our only tests with gaps over 1 eV in r²SCAN, on three oxides and TiCoSb, whose gaps reach 2.2 eV, it fell short of all 14 measured coefficients, typically by a third. Our checks add no k-points between the lines that a note describes, so a value can occasionally be off by several times what they show, above all where many bands cross near an edge, as in a supercell."}, "notes": ["Each mass is that of one parabolic band with as many electrons and the same conductivity or Seebeck coefficient.", "The values without an axis are for grains of all orientations side by side. In so low a symmetry the axes are the conductivity's principal ones, which are found anew at each doping and temperature.", "While one sign of carrier conducts, the coefficient depends on how the relaxation time changes with energy, and not on its length. The second set of values has scattering in proportion to the density of states, which in doped crystals missed measurements by more, nearly always falling short, and sometimes had the wrong sign.", "The highest power factor is sought among the dopings of 10¹⁷ to 10²¹ per cm³ that give the coefficient the carriers' own sign, and leave the Fermi level within 0.5 eV of the gap.", "Doping only moves the Fermi level in the static crystal's bands, which is crude at 10²¹ per cm³. Phonon drag and polarons are left out, and whether the crystal can be so doped or so heated isn't calculated.", "The remaining notes are on the crystal's structure and ground state.", "The gap in r²SCAN+rVV10 is typically 20 to 30% too narrow, by our tests."], "caution": "Some of these results are doubtful; see the notes after them.", "values": {"net_doping_per_cm3": [1e+18, 1e+19, 1e+20, 1e+21], "seebeck_coefficient_microvolt_per_K": {"300 K": [-727, -528, -329, -119], "600 K": [-738, -539, -339, -125], "900 K": [-744, -545, -346, -134]}, "seebeck_coefficient_with_scattering_by_density_of_states_microvolt_per_K": {"300 K": [-739, -541, -342, -133], "600 K": [-749, -550, -351, -138], "900 K": [-755, -556, -357, -146]}, "seebeck_coefficient_by_axis_microvolt_per_K": {"best conducting": {"300 K": [-717, -519, -319, -105], "600 K": [-729, -530, -330, -116], "900 K": [-739, -541, -341, -130]}, "second": {"300 K": [-740, -542, -343, -135], "600 K": [-745, -547, -347, -133], "900 K": [-747, -549, -349, -138]}, "third": {"300 K": [-750, -552, -353, -148], "600 K": [-755, -557, -357, -142], "900 K": [-754, -555, -355, -140]}}, "conductivity_over_relaxation_time_1e18_per_ohm_m_s": {"300 K": [0.0022, 0.022, 0.22, 1.9], "600 K": [0.0015, 0.015, 0.15, 1.3], "900 K": [0.0011, 0.011, 0.11, 0.94]}, "conductivity_over_relaxation_time_by_axis_1e18_per_ohm_m_s": {"best conducting": {"300 K": [0.0042, 0.042, 0.41, 3.5], "600 K": [0.0027, 0.027, 0.26, 2.2], "900 K": [0.0019, 0.019, 0.19, 1.6]}, "second": {"300 K": [0.0013, 0.013, 0.13, 1.3], "600 K": [0.001, 0.01, 0.1, 0.9], "900 K": [0.00077, 0.0077, 0.076, 0.66]}, "third": {"300 K": [0.001, 0.01, 0.1, 1.0], "600 K": [0.00084, 0.0084, 0.084, 0.77], "900 K": [0.00067, 0.0067, 0.066, 0.58]}}, "fermi_level_above_the_conduction_band_bottom_eV": {"300 K": [-0.18, -0.12, -0.06, 0.02], "600 K": [-0.38, -0.27, -0.15, -0.01], "900 K": [-0.6, -0.42, -0.24, -0.04]}, "conductivity_mass_in_electron_masses": {"300 K": [13, 13, 13, 15], "600 K": [19, 19, 19, 22], "900 K": [25, 25, 26, 30]}, "seebeck_mass_in_electron_masses": {"300 K": [6.1, 6.1, 6.0, 4.4], "600 K": [3.3, 3.3, 3.2, 2.4], "900 K": [2.3, 2.3, 2.3, 1.7]}, "highest_power_factor_over_relaxation_time_1e10_W_per_m_K2_s": {"300 K": 3.6, "600 K": 2.6, "900 K": 2.1}, "doping_at_that_power_factor_per_cm3": {"300 K": 5e+20, "600 K": 5e+20, "900 K": 5e+20}, "seebeck_coefficient_at_that_power_factor_microvolt_per_K": {"300 K": -192, "600 K": -201, "900 K": -205}, "gap_of_these_bands_eV": 4.6}, "structure": {"cell": {"a": 11.916, "b": 5.271, "c": 14.355, "beta": 111.28}, "sites": [["Cd", "2a", 0, -0.0322, 0], ["H", "4c", 0.0182, 0.5575, 0.8891], ["H", "4c", 0.0594, 0.593, 0.3642], ["H", "4c", 0.0604, 0.2828, 0.7586], ["H", "4c", 0.1528, 0.6731, 0.9273], ["H", "4c", 0.1275, 0.9809, 0.3099], ["H", "4c", 0.1662, 0.922, 0.7832], ["H", "4c", 0.2121, 0.106, 0.8942], ["H", "4c", 0.25, 0.791, 0.5644], ["C", "4c", 0.0355, 0.5706, 0.6484], ["C", "4c", 0.0887, 0.7137, 0.5942], ["C", "4c", 0.1034, 0.3941, 0.7177], ["C", "4c", 0.1676, 0.3091, 0.1079], ["C", "4c", 0.2101, 0.6825, 0.6085], ["C", "4c", 0.2248, 0.3619, 0.7315], ["C", "4c", 0.2218, 1.0086, 0.322], ["C", "4c", 0.2437, 0.0139, 0.8398], ["O", "4c", 0.0655, 0.2975, 0.1151], ["O", "4c", 0.0666, 0.7128, 0.9105], ["O", "4c", 0.0809, 0.0595, 0.4639], ["O", "4c", 0.2003, 0.1497, 0.057], ["O", "4c", 0.2013, 0.6906, 0.2043], ["S", "2b", 0, 0.922, 0.5]], "relaxed_in": "r²SCAN+rVV10", "starting_structure": "a measured one from the Crystallography Open Database"}, "ground_state": {"method": "r²SCAN+rVV10", "program": "dft", "energy_above_hull_meV_per_atom": 216, "magnetic_order": "none"}, "notes_on_the_results": {"notes": ["The electrons are so heavy that they may hop rather than move in bands, which the calculation assumes.", "The bands are r²SCAN's, corrected by a fit to HSE06's own levels at 36 k-points. Near the edges the fit misses a point that is left out of it by about 1 meV, on average.", "The bands have a gap of 4.60 eV, against a gap of 3.83 eV in r²SCAN with spin–orbit coupling.", "The sums count the calculated bands' states within 1.2 eV of the band edges, with BoltzTraP2's limit on the Fermi function's argument (fd._FD_XMAX) set to 60. For the second set, our script finds the mean squared velocity at each energy in bins of 0.005 meV, on up to eight randomly shifted k-meshes.", "BoltzTraP2 interpolated the bands from 271 k-points that symmetry leaves distinct, and misses further points near the edges by about 1 meV. The crystal's lattice planes lie up to 13.4 Å apart, so each k-point near a band edge was put on a line of 16 across the zone, at right angles to those planes. As a check, the sums were repeated with lines of half as many, and with a Fourier series that is smoother from one line to the next, each time with other random shifts. That changes the given tables of Seebeck coefficients and conductivities by 1% or less, with a coefficient's size taken as at least 86 μV/K and at most 500.", "The remaining notes are on the crystal's structure and ground state.", "Its volume ends 5% smaller than in the measured structure from which it began. The calculation leaves out thermal and zero-point expansion."]}, "run_times": {"this_property": ["r²SCAN single point, 2 runs (44 atoms): 10 s (30 k-points) and 33 s (120 k-points) on 16 vCPUs (AMD EPYC).", "r²SCAN single point with band energies, 3 runs (44 atoms, 30 k-points): from 17 s (bands at 28 k-points) to 31 s (bands at 65 k-points) on 16 vCPUs (AMD EPYC), summing to 71 s.", "r²SCAN+SOC single point with band energies, 3 runs (44 atoms, 30 k-points): from 32 s (bands at 6 k-points) to 1.9 min (bands at 40 k-points) on 16 vCPUs (Intel Xeon), summing to 3.1 min.", "Gaussian-process model of a hybrid's correction to the bands, 3 runs: 1 to 2 s each on 4 vCPUs (AMD EPYC), summing to 4 s.", "HSE06+SOC single point with band energies, 4 runs (44 atoms, 15 k-points, light settings): from 2.0 min (bands at 9 k-points) to 5.3 min (bands at 6 k-points) on 32 vCPUs, summing to 14 min.", "r²SCAN+SOC single point with band energies, 3 runs (44 atoms, 30 k-points, bands at 79 k-points): 91 s to 7.1 min each on 16 vCPUs (Intel Xeon), summing to 14 min.", "BoltzTraP2, band interpolation and Boltzmann transport, 3 runs (44 atoms, 22 bands): from 33 s (139 irreducible k-points) to 50 s (271 irreducible k-points) on 4 vCPUs (AMD EPYC), summing to 2.1 min.", "Together these used 13 vCPU-hours."]}}